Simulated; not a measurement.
{"property": "adsorption energy", "adsorbate": "OH", "adsorbate_name": "hydroxyl radical", "adsorbate_formula": "HO", "surface": "bare TiC(100)", "series": ["Adsorption of OHx on bare TiC(100), changing the number of H", "Adsorption of OH on the bare (100) faces of cubic nitrides and carbides, changing the compound"], "definition": "The energy of the slab with one adsorbate, less those of the relaxed clean slab and the free adsorbate, so that a negative one means binding. It has no zero-point, thermal or spin–orbit term.", "method": "Plane-wave PAW DFT, with a dipole correction and Gaussian smearing of 0.2 eV, extrapolated to none. r²SCAN+rVV10 relaxed the slabs at a cutoff of 570 eV with a shifted 2×2 mesh, and their energies are single points with a Γ-centred 3×3 mesh. rev-vdW-DF2, vdW-DF2 and RPBE each relaxed the lowest structure and its references again, with no search of its own (so a looser form may be lower in it) and with the slab scaled to its own lattice, at 510 eV (570 for vdW-DF2). The free adsorbate is in a box, at Γ with 0.01 eV of smearing. The DFT code's cutoffs are the middle of a smooth edge, and its single points have its search for lower electronic states. The slab's runs have no spin, and that with the adsorbate was tested for a magnetic state.", "slab": "The slab was cut from the bulk crystal, with 4 atomic layers. The lowest 2 are held at the bulk's places. Its cell has 52 Ti and 52 C, and one adsorbate on one side, which is 0.82 per nm².", "search": "The learned potential PET-MAD with D3 and another learned potential proposed poses from 208 starts and 24 further moves. DFT took a few steps in 11 trials, and went on to relax 4. The search was for the whole molecule, and didn't look for its reactions, whose products may lie much lower. Starts were put in contact, so a barrier may lie between the gas and a structure here.", "known_errors": "Against 5 measured energies of small molecules on RuO₂, IrO₂ and TiN, r²SCAN+rVV10 failed our check. It missed them by 0.47 eV on average (41% of their mean), mostly binding too strongly. The other methods' errors in the energies were 31% in rev-vdW-DF2, 17% in vdW-DF2 and 36% in RPBE. Against the RPA on its own structures, on Cu, Ru, Mo and TiN, r²SCAN+rVV10 bound molecules more strongly by 0.42 eV on average (44%, in 38 cases), and atoms and radicals by 0.45 eV (12%, in 17). rev-vdW-DF2 did so by 21% and 13%. In 70 random cases, two searches that were at least as thorough as this one differed by over 0.05 eV in five (by up to 1.2 eV, or about 50%), and in a sixth only one of them found a minimum with the molecule whole. So a lower structure is missed in a few per cent or more. In 25 cases, 1.3 to 2 times the area moved the energy by 0.02 eV on average (1%), and 0.19 at most. On ten metallic faces two more held layers moved CO's and O's energies by 0.06 eV on average (2%), and by 0.13 at most.", "adsorption_energy_eV": {"r²SCAN+rVV10": -2.7, "rev-vdW-DF2": -2.84, "vdW-DF2": -2.84, "RPBE": -2.39}, "agreement": "The 4 functionals agree on the sign. They span 0.45 eV, or 17% of r²SCAN+rVV10's value.", "lower_product_from_another_start": {"about": "So in r²SCAN+rVV10 the whole adsorbate is at best metastable. The barrier to this wasn't calculated and may be high, and other products may lie lower.", "binding": "It is split into O (bonded to the surface's C and Ti) and H (bonded to the surface's C). Within the adsorbate 1 O–H bond opened.", "energy_from_the_same_zero_eV": {"r²SCAN+rVV10": -3.56, "rev-vdW-DF2": -3.66, "vdW-DF2": -3.28, "RPBE": -3.1}}, "in_r²SCAN+rVV10": {"geometry": {"about": "A bond here is a distance within 0.4 Å of the sum of two covalent radii, or 0.3 Å with H.", "binding": "Its O is bonded to 1 Ti of the surface.", "bonds_to_the_surface": {"adsorbate O to surface Ti (which had 5 C among its neighbours)": {"ang": [1.85], "bond_index_ICOBI": [0.97]}}, "height_of_its_lowest_O_over_the_outermost_C_and_Ti_ang": 2.13, "its_most_changed_bonds_free_and_adsorbed_ang": {"O–H": [[0.973, 0.959]]}, "largest_move_in_the_slab_but_for_H_ang": {"Ti": 0.35}, "shortest_distance_to_its_periodic_images_ang": 10.27}, "parts_of_the_energy_eV": {"straining_the_slab": 0.76, "straining_the_adsorbate": 0.01, "joining_the_two_in_those_shapes": -3.47}, "rVV10's_term_within_the_whole_eV": -0.08, "bader_charges_e": {"net_on_the_adsorbate's_atoms": -0.59, "at_its_closest_bonds_before_and_after": {"adsorbate O": [-0.56, -1.17], "surface Ti (which had 5 C among its neighbours)": [1.78, 1.95]}}, "dipole_of_the_free_adsorbate_debye": 1.64, "work_function_clean_and_covered_eV": [4.51, 4.73], "d_band_centre_of_the_clean_site_from_the_fermi_level_eV": {"Ti": 1.78}, "moments_muB": {"free_adsorbate": 1.0, "clean_slab": 0.0, "slab_with_the_adsorbate": 0.0, "of_which_on_the_adsorbate_by_hirshfeld": 0.0}, "vibrations": {"about": "Harmonic and unscaled. The slab is fixed but for atoms bonded to the adsorbate (unless 6.5 or more times as heavy as their partner), so some modes are partly the slab's. The zero-point change is with all of it fixed. The adsorbed list has only modes with over 12% of their kinetic energy on the adsorbate. Modes against the surface are rough, and those under 100 cm⁻¹ aren't listed.", "free_per_cm": [3716], "adsorbed_per_cm": [3872, 642, 402, 187, 170, 137, 131], "change_of_zero_point_energy_on_adsorption_eV": 0.1}, "other_relaxed_structures": [{"binding": "Its O is bonded to 2 Ti of the surface.", "closest_bonds": ["adsorbate O to surface Ti (which had 5 C among its neighbours), 2.17 Å", "adsorbate O to surface Ti (which had 5 C among its neighbours), 2.17 Å"], "energy_from_the_same_zero_eV": -2.43}], "structure": {"about": "In Å, from the slab's nearest atom, with z along the outward normal.", "cell_ang": [[11.016, 0.0, 0.0], [0.0, 11.016, 0.0], [0.0, 0.0, 24.0]], "adsorbate": ["O 0.00 0.02 1.85", "H -0.14 0.78 2.41"], "nearest_atoms_of_the_slab": ["Ti 0.00 0.00 0.00", "C -0.43 2.15 -0.23", "C 0.43 -2.14 -0.24", "C 2.16 0.44 -0.25", "C -2.16 -0.43 -0.25", "Ti 1.70 2.55 -0.34", "Ti -2.55 1.70 -0.34", "Ti 2.55 -1.69 -0.34", "Ti -1.70 -2.54 -0.34", "C 0.00 0.00 -2.45"]}}, "as_the_other_functionals_relaxed_it": {"rev-vdW-DF2": {"lattice_longer_by_percent": 0.0, "bond_from_its_O_to_Ti_ang": 1.85}, "vdW-DF2": {"lattice_longer_by_percent": 2.0, "bond_from_its_O_to_Ti_ang": 1.88}, "RPBE": {"lattice_longer_by_percent": 0.9, "bond_from_its_O_to_Ti_ang": 1.88}}, "orbital_levels_from_the_vacuum_eV": {"about": "An empty level within 1.2 eV of the vacuum is left out.", "r²SCAN+rVV10": {"free_adsorbate": {"highest_filled": -7.69, "lowest_empty": -5.34}}}, "runs_below": "They are those on the slab with its adsorbate, and any that ran out of memory. The references' had like inputs, and are left out with their warnings. The first steps were stopped after six on purpose, which the DFT code can call a failure.", "run_times": ["relaxations with a learned potential, and not DFT (106 atoms): 11 s on one shared H100.", "search for poses with the learned potential PET-MAD-S 1.6.0 and D3 (106 atoms): 506 s on 16 vCPUs (AMD EPYC).", "r²SCAN+rVV10 first steps from several poses in the DFT code, 4 runs (106 atoms): 316 to 747 s each on 8 vCPUs (AMD EPYC, Intel Xeon).", "r²SCAN+rVV10 relaxation, 2 runs (106 atoms): 401 to 454 s each on 8 vCPUs (Intel Xeon).", "r²SCAN+rVV10 forces at displaced structures, for vibrations, in the DFT code (106 atoms): 935 s on 8 vCPUs (AMD EPYC).", "r²SCAN+rVV10 single point (106 atoms): 2,163 s on 16 vCPUs (Intel Xeon).", "r²SCAN+rVV10 single point, 2 runs (106 atoms): 314 to 632 s each on 8 vCPUs (AMD EPYC, Intel Xeon).", "rev-vdW-DF2 relaxation, 2 runs (106 atoms): 109 to 128 s each on 8 vCPUs (AMD EPYC).", "rev-vdW-DF2 single point, 2 runs (106 atoms): 147 to 357 s each on 8 vCPUs (AMD EPYC, Intel Xeon).", "vdW-DF2 relaxation, 2 runs (106 atoms): 225 to 253 s each on 8 vCPUs (AMD EPYC, Intel Xeon).", "vdW-DF2 single point, 2 runs (106 atoms): 109 to 157 s each on 8 vCPUs (AMD EPYC).", "RPBE relaxation, 2 runs (106 atoms): 97 to 319 s each on 8 vCPUs (Intel Xeon).", "RPBE single point, 2 runs (106 atoms): 109 to 201 s each on 8 vCPUs (Intel Xeon).", "run in the DFT code that needed more memory: 390 s on 8 vCPUs (AMD EPYC)."]}